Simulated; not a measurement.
{"formula": "SrSbS2F", "space_group": "P4/nmm", "property": "effective masses", "method": {"name": "r²SCAN+rVV10 without spin–orbit coupling or phonons, as the bare bands' conductivity masses, averaged over each edge's carriers at 300 K", "program": "The DFT code and BoltzTraP2 26.3.1", "known_error": "In our tests against HSE06 with spin–orbit coupling, r²SCAN's mean masses were 8% off for the electrons of 12 semiconductors and 13% off for the holes of nine, which were mostly too light."}, "notes": ["A carrier's mass is the harmonic mean over directions.", "The distance to the next band is the least at one k-point, among the states within 0.1 eV of the edge.", "Spin–orbit coupling on its heavy atoms can change the masses markedly.", "Coordinates of k are in the reciprocal axes of the conventional cell."], "caution": "The crystal's structure or ground state is in some doubt; see the notes after the results.", "values": {"electron_mass_mₑ": 0.13, "electron_masses_by_direction_mₑ": {"in the ab plane": 0.084, "along c": 5.1}, "electron_density_of_states_mass_mₑ": 0.93, "effective_density_of_conduction_states_at_300_K_per_cm3": 2.3e+19, "conduction_bottom_at": "near k = (0.49, 0, 0.03)", "distance_to_the_next_conduction_band_eV": 0.0, "hole_mass_mₑ": 0.079, "hole_masses_by_direction_mₑ": {"in the ab plane": 0.053, "along c": 3.4}, "hole_density_of_states_mass_mₑ": 0.64, "effective_density_of_valence_states_at_300_K_per_cm3": 1.3e+19, "valence_top_at": "near k = (0.49, 0, 0.03)", "distance_to_the_next_valence_band_eV": 0.0}, "structure": {"origin_choice": 2, "cell": {"a": 3.967, "c": 13.76}, "sites": [["Sr", "2c", 0.25, 0.25, 0.1061], ["Sb", "2c", 0.25, 0.25, 0.6329], ["S", "2c", 0.25, 0.25, 0.3824], ["S", "2c", 0.25, 0.25, 0.8059], ["F", "2a", 0.75, 0.25, 0]], "relaxed_in": "r²SCAN+rVV10", "starting_structure": "a calculated one from the Open Quantum Materials Database"}, "ground_state": {"method": "r²SCAN+rVV10", "program": "dft", "energy_above_hull_meV_per_atom": 38, "magnetic_order": "none"}, "notes_on_the_results": {"notes": ["The remaining notes are on the crystal's structure and ground state.", "The crystal lies 38 meV per atom above another structure of this formula, one from OQMD in space group P-1.", "In r²SCAN+rVV10, a gap as narrow as this crystal's is often half the real one, or less."]}, "run_times": {"this_property": ["r²SCAN+rVV10 single point with band energies, 2 runs (10 atoms, 128 k-points): 10 s (bands at 1 k-point) and 12 s (bands at 40 k-points) on 4 vCPUs (AMD EPYC).", "r²SCAN+rVV10 single point with band energies, 5 runs (10 atoms, 128 k-points): from 7 s to 9 s (both of those: bands at 320 k-points) on 16 vCPUs (AMD EPYC), summing to 42 s.", "BoltzTraP2, band interpolation and Boltzmann transport (10 atoms, 6 bands, 592 irreducible k-points): 17 s on 4 vCPUs (AMD EPYC).", "Together these used 14 vCPU-minutes."]}}